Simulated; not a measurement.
{"step": "SiClI3* → SiClI2* + I*", "face": "CoSi₂(111)", "about": "Part of a network of reactions for the thermal atomic layer deposition of CoSi2 on itself. The slab was cut from the crystal at rev-vdW-DF2's lattice (a = 5.349 Å), and is 10.7 Å thick, with its lowest 50% of atoms held and Si outermost. In rev-vdW-DF2 it had the lowest surface energy of 18 endings of 9 low-index faces that aren't polar, each in its smallest cell, at chemical potentials midway between those of the film's equilibria with its two neighbouring solids. In rev-vdW-DF2's tests of this slab with Cl, CO and an adatom, a finer k-mesh than the energies' moved an energy of adsorption by up to 0.02 eV (1.6%), a wider cell (where the site was the same) by 0.01 eV (1.2%), and more held layers by 0.09 eV (7.5%), where the percentages are of those energies' mean size.", "method": "Plane-wave PAW DFT in our DFT code. rev-vdW-DF2 made the structures and vibrations, from starts that learned potentials proposed, and r²SCAN+rVV10, optB88-vdW and RPBE are single points on those structures. optB88-vdW is close kin to rev-vdW-DF2, so their agreement shows little, and RPBE has no dispersion, so it binds large fragments too weakly. A star marks what is adsorbed. Each fragment is alone in its cell on a clean face, where a film that grows is crowded and rough. Energies are electronic, with no zero-point energy unless they say so. The slab is Co36Si72, with its lowest 54 atoms held, in a cell of 1.12 nm² by 30 Å, with a dipole correction. Its k-mesh is 2×2 shifted for structures and 3×3 shifted for energies, which are extrapolated from a Gaussian smearing of 0.2 eV. Each energy had a search for lower electronic states. rev-vdW-DF2's also tested for a magnet, and the other methods have spin only where it found one. Wavenumbers are with the slab held still, so by the reduced mass the stretch of a bond to one of its atoms is too low, by up to about half where that atom is much the lighter. Reactants and products are each at their lowest found, and apart, from runs that aren't among those timed here. For a metal complex that any cycle doses, a whole silane, H2, O2, O3 and N2O, that is only among the forms in which it lands from the gas. Free molecules and solids were relaxed in rev-vdW-DF2 too, in cells and meshes of their own, and each method has one cutoff for them and the slab. Atoms count as bonded within 1.22 times the sum of their covalent radii plus 0.1 Å, and hollows of different stacking aren't told apart.", "search": "The learned potential PET-MAD began 18 scans and 40 guesses with the bonds half made, and refined the lowest, which it also tried at 24 other places. Another learned potential climbed from 32 copies of the lowest tops. DFT tried 4 of the lowest paths, and a lower one may exist. Moves between sites and conformers are taken to be faster than the step. One calculator jumped between all these structures, which is the likely cause of any warning on its trajectory's energy.", "known_errors": ["Against 15 barriers of small molecules on Ru, Rh, Ir and NiAl, derived from measurements (three are those of functionals that match molecular beams, one of them RPBE), the mean absolute error was 0.41 eV (46% of the mean size) in rev-vdW-DF2, 0.50 (55%) in r²SCAN+rVV10, 0.35 (39%) in optB88-vdW and 0.16 (18%) in RPBE. On average rev-vdW-DF2 put the 7 from the gas 0.56 eV (77%) too low, the 5 splittings on the surface 0.29 eV (31%) too low and the 3 recombinations 0.28 eV (22%) too high. In rev-vdW-DF2, 29 differences between them of over 0.2 eV (0.87 on average) were 58% off, and 86% had the right sign. So rev-vdW-DF2 missed our pass mark (0.2 eV and 25%, with differences under 50% off and 85% right in sign). RPBE met it. Trends between faces are barely tested. No measured case had a halogen, a precursor or a large ligand, or was on Mo or a silicide.", "A random 162 steps were searched again on PET-MAD alone, about three times as hard and from another seed. In rev-vdW-DF2 its top was over 0.1 eV lower (about 14% of a typical barrier) in 24, and that much higher in 11. Only 10 of the lower ones were converged saddles that lead to the products, and those were at most 0.5 eV lower.", "As a test of the program alone, VASP made r²SCAN+rVV10 single points on the same structures for 1099 steps of smaller fragments without spin. Its barriers differed from our DFT code's by a mean 0.004 eV (0.6% of their mean size), and by at most 0.03."], "outcome": "The top is a saddle that was converged on DFT's forces, with a negative curvature along its mode. DFT relaxations from its two sides gave the structures before and after it. Those could stop at 0.05 eV/Å, so either may be a shelf and no true minimum.", "top_above_the_reactants_eV": {"rev-vdW-DF2": 0.29, "r²SCAN+rVV10": 0.4, "optB88-vdW": 0.35, "RPBE": 0.5, "range": "0.21 eV, 55% of their mean size (0.11 eV without RPBE)"}, "top_above_the_free_molecule_eV": {"rev-vdW-DF2": -0.41, "r²SCAN+rVV10": -0.29, "optB88-vdW": -0.47, "RPBE": 0.82, "range": "1.29 eV, 259% of their mean size (0.18 eV without RPBE)", "signs": "differ, but only by RPBE's"}, "reaction_energy_eV": {"rev-vdW-DF2": -1.41, "r²SCAN+rVV10": -1.63, "optB88-vdW": -1.22, "RPBE": -1.01, "range": "0.62 eV, 47% of their mean size (0.41 eV without RPBE)", "signs": "agree"}, "rates": {"about": "By transition-state theory, at kT/h over the highest in free energy of the top and the two sides, with no tunnelling, diffusion or count of equivalent paths. Where two fragments meet, a constant is per site, and is to be multiplied by both coverages. The adsorbate's atoms vibrate harmonically on a rigid slab, with imaginary modes and those under 50 cm⁻¹ raised to that, which understates the entropy of what is loosely bound.", "°C": [200, 300, 400], "forward": {"rev-vdW-DF2_zero_point_change_to_the_top_eV": -0.03, "rev-vdW-DF2_prefactor_over_the_top_at_300_°C_per_s": "1.1e+13", "log10_rate_constant_per_s": {"rev-vdW-DF2": [10.3, 10.8, 11.2], "r²SCAN+rVV10": [9.1, 9.8, 10.3], "optB88-vdW": [9.5, 10.2, 10.6], "RPBE": [7.9, 8.9, 9.5], "range": [2.4, 1.9, 1.7], "range_without_RPBE": [1.2, 1.0, 0.9]}}, "backward": {"rev-vdW-DF2_zero_point_change_to_the_top_eV": -0.02, "rev-vdW-DF2_prefactor_over_the_top_at_300_°C_per_s": "1.0e+13", "log10_rate_constant_per_s": {"rev-vdW-DF2": [-4.9, -1.8, 0.4], "r²SCAN+rVV10": [-8.5, -4.7, -2.1], "optB88-vdW": [-3.6, -0.7, 1.4], "RPBE": [-2.9, -0.1, 1.8], "range": [5.6, 4.6, 3.9], "range_without_RPBE": [4.9, 4.0, 3.5]}}, "from_the_gas": {"about": "Of an ideal gas that is trapped at every collision, and then either leaves or takes this step, on 15 sites a nm².", "collisions_per_site_and_s_at_10_Pa": [3800.0, 3500.0, 3200.0], "log10_chance_per_collision": {"rev-vdW-DF2": [-0.6, -1.0, -1.4], "r²SCAN+rVV10": [-1.7, -2.1, -2.3], "optB88-vdW": [-0.2, -0.6, -0.9], "RPBE": [-13.6, -11.8, -10.6], "range": [13.4, 11.2, 9.7], "range_without_RPBE": [1.5, 1.5, 1.4]}}}, "in_rev-vdW-DF2": {"apart": {"SiClI3*": "no bond to the slab", "SiClI2*": "Si to 1 Co and 2 Si", "I*": "I to 1 Co and 1 Si"}, "along_the_path": {"before": {"eV_against_the_top_on_the_structures_mesh": -0.28, "parting_Si2–I5_Å": 2.46, "bonded": "no bond to the slab"}, "top": {"eV_against_the_top_on_the_structures_mesh": 0.0, "parting_Si2–I5_Å": 2.84, "bonded": "I to 1 Si; I to 1 Co and 1 Si"}, "after": {"eV_against_the_top_on_the_structures_mesh": -1.12, "parting_Si2–I5_Å": 3.58, "bonded": "Si to 1 Si; I to 1 Si; I to 1 Co and 1 Si"}}, "at_the_top": {"bonds_to_the_slab_Å": {"I3–Si(s)": [3.02], "I5–Si(s)": [2.73], "I5–Co(s)": [2.96]}, "own_bonds_Å": {"Cl1–Si2": 2.09, "Si2–I3": 2.59, "Si2–I4": 2.53, "Si2–I5": 2.84}, "bader_charge_e": -0.25, "bader_charges_e": {"Cl1": -0.71, "Si2": 1.3, "I3": -0.31, "I4": -0.35, "I5": -0.19}, "work_function_eV": {"clean": 5.15, "with_it": 5.12}, "d_band_centre_of_the_bonded_atoms_when_clean_eV": -1.26, "largest_move_of_a_slab_atom_Å": 0.09, "wavenumbers_cm-1": "47i 16 18 21 32 44 45 57 72 83 89 133 259 308 494", "structure_Å": "Cl1 0.00 0.00 5.92; Si2 -0.07 0.11 3.84; I3 1.12 -2.02 2.98; I4 -2.47 -0.13 3.06; I5 1.05 2.15 2.21; Si(s) 1.53 -1.62 0.01; Co(s) 1.58 2.76 -0.64; Si(s) -0.39 1.61 -0.05"}}, "notes": ["SiClI3* is taken as it lands from the gas, with no full bond from its Si to the slab. A form with one may be much lower, and may be the one in which it lands on another face.", "In RPBE the reactant lies above the free molecule at this structure, so that method's rates here mean little."], "run_times": ["a search for a fragment's poses with the learned potential PET-MAD (113 atoms): 517 s on 16 vCPUs (AMD EPYC).", "a search for a step's saddles with the learned potential PET-MAD (113 atoms): 2,467 s on 16 vCPUs (AMD EPYC).", "rev-vdW-DF2 search for a saddle and its ends in our DFT code, with the learned potential PET-MAD choosing the steps, 2 runs (113 atoms): 744 to 1,073 s each on 16 vCPUs (AMD EPYC, Intel Xeon).", "rev-vdW-DF2 relaxation of a slab in our DFT code (108 atoms): 32 s on 16 vCPUs (AMD EPYC).", "rev-vdW-DF2 single point on a slab in our DFT code, with a search for lower electronic states, 3 runs (108 to 113 atoms): 27 to 435 s each on 16 vCPUs (AMD EPYC, Intel Xeon).", "r²SCAN+rVV10 single point on a slab in our DFT code, with a search for lower electronic states, 2 runs (108 to 113 atoms): 159 to 248 s each on 16 vCPUs (AMD EPYC).", "optB88-vdW single point on a slab in our DFT code, with a search for lower electronic states, 2 runs (108 to 113 atoms): 43 to 52 s each on 16 vCPUs (AMD EPYC).", "RPBE single point on a slab in our DFT code, with a search for lower electronic states, 2 runs (108 to 113 atoms): 38 to 40 s each on 16 vCPUs (AMD EPYC).", "searches for saddles and their ends with a learned potential, and not DFT (113 atoms): 23 s on one shared H100.", "rev-vdW-DF2 force constants of an adsorbate by finite differences in our DFT code (113 atoms): 660 s on 16 vCPUs (Intel Xeon)."]}